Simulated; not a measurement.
{"formula": "Ti2V2Ru", "space_group": "I4/mmm", "property": "surface energy and work function", "of": {"face": "(0 0 1)", "terminations": ["Ti, with Ru at 1.52 Å beneath it as cut", "V, with V at 1.48 Å beneath it as cut"]}, "method": {"name": "r²SCAN on a slab", "program": "dft", "known_error": "In our r²SCAN tests on four faces of Fe and Ni, work functions were 0.25 to 1.0 eV too low, and Fe's mean surface energy matched measurement; other magnets' are untested."}, "notes": ["The slab was started in the crystal's magnetic order, and no other was tried at the face.", "The surface stress is rough: in our test on one face of a metal, it went from 0.8 to 1.9 N/m with the mesh and the thickness.", "The moments are sizes, for each element's outermost atoms, however deep those lie. Each is within a sphere whose radius is about 0.4 of its atom's shortest bond, so a change in that bond at the face changes the value by that alone.", "The cut breaks 52.7 Ti–V (2.72 to 3.12 Å) and 10.5 V–Ru (3.16 Å) bonds per nm², for the two new faces together.", "The slab's two sides differ, so its energy and stress are their means, and any pair of numbers is in the order of the terminations.", "The slab is bare and stoichiometric. A learned potential (PET-OMat) chose its cut and starting positions, from which r²SCAN relaxed it, with its middle held. A reconstruction may have been missed, and no other thickness was tried.", "The remaining notes are on the crystal's structure and ground state.", "r²SCAN can give a metal moments that are too large, or that the real one lacks, and can choose the wrong order.", "r²SCAN's large moments on V made several metals' volumes over 5% too large in our tests."], "caution": "The crystal's structure or ground state is in some doubt; see the notes after the results.", "values": {"mean_surface_energy_J_per_m2": 2.36, "work_function_eV": [3.72, 3.79], "mean_tensile_surface_stress_averaged_over_directions_N_per_m": 2.5, "outer_atoms_move_out_from_slab_middle_A": [{"Ti": -0.08}, {"V": -0.13}], "moment_within_spheres_of_topmost_atoms_μB": [{"V": 1.33}, {"V": 2.04}], "their_moment_within_spheres_in_the_crystal_μB": [{"V": 1.52}, {"V": 1.52}]}, "structure": {"cell": {"a": 3.081, "c": 15.605}, "sites": [["Ti", "4e", 0, 0, 0.4026], ["V", "4e", 0, 0, 0.2027], ["Ru", "2a", 0, 0, 0]], "relaxed_in": "r²SCAN", "starting_structure": "a calculated one from the Alexandria database", "slab": {"atoms": 20, "thickness_A": 15.6, "surface_cell": {"a": 4.32, "b": 4.39, "gamma": 90.0}}}, "ground_state": {"method": "r²SCAN", "program": "dft", "energy_above_hull_meV_per_atom": 0, "magnetic_order": "antiferromagnetic"}, "notes_on_the_results": {"notes": ["The remaining notes are on the crystal's structure and ground state.", "In its magnetic order, a distortion strains the crystal by up to 0.8%, which is averaged out in the structure that is given."]}, "run_times": {"this_property": ["The learned potential PET-OMat, first guess at the structure, which DFT may not use (10 atoms): 11 s on 4 vCPUs (AMD EPYC).", "The learned potential PET-OMat, screening and relaxations of candidate slabs, 3 runs (at most 96 atoms): from 59 s (1 face) to 2.5 min (14 faces) on 16 vCPUs (AMD EPYC), summing to 4.6 min.", "r²SCAN relaxation in a fixed cell, 4 runs (spin-polarised, cell with vacuum): from 2.6 min (20 atoms, 81 k-points, 5 steps) to 7.5 min (40 atoms, 30 k-points, 9 steps) on 16 vCPUs (Intel Xeon), summing to 25 min.", "r²SCAN single point, 7 runs (spin-polarised): from 55 s (10 atoms, 1,521 k-points) to 5.9 min (40 atoms, 63 k-points, cell with vacuum) on 16 vCPUs (Intel Xeon), summing to 19 min.", "Together these used 13 vCPU-hours.", "These runs were for 4 cuts of its faces together."]}}